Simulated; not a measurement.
{"formula": "Ge4TeSe3", "space_group": "R3m", "property": "effective masses", "method": {"name": "r²SCAN+rVV10 without spin–orbit coupling or phonons, as the bare bands' conductivity masses, averaged over each edge's carriers at 300 K", "program": "The DFT code and BoltzTraP2 26.3.1", "known_error": "In our tests against HSE06 with spin–orbit coupling, r²SCAN's mean masses were 8% off for the electrons of 12 semiconductors and 13% off for the holes of nine, which were mostly too light."}, "notes": ["A carrier's mass is the harmonic mean over directions.", "The distance to the next band is the least at one k-point, among the states within 0.1 eV of the edge.", "Spin–orbit coupling on its heavy atoms can change the masses markedly.", "Coordinates of k are in the reciprocal axes of the conventional cell.", "The remaining notes are on the crystal's structure and ground state.", "The ground state's two gaps alone don't show whether spin–orbit coupling has inverted the bands.", "With spin–orbit coupling a gap in r²SCAN+rVV10 is usually too narrow, unless the bands are inverted, so it needn't be nearer the real one than the gap without."], "caution": "Some of these results are doubtful; see the notes after them.", "structure": {"cell": {"a": 7.955, "c": 10.702}, "sites": [["Ge", "3a", 0, 0, 0], ["Ge", "9b", 0.1599, 0.8401, 0.3338], ["Te", "3a", 0, 0, 0.5296], ["Se", "9b", 0.1672, 0.8328, 0.8763]], "relaxed_in": "r²SCAN+rVV10", "starting_structure": "an ordered model of a disordered alloy, made by putting other elements into a structure from the Materials Project or the Crystallography Open Database and relaxing it with the learned potential PET-OMat"}, "values": {"electron_mass_mₑ": 0.24, "electron_masses_by_direction_mₑ": {"in the ab plane": 0.31, "along c": 0.16}, "electron_density_of_states_mass_mₑ": 0.37, "effective_density_of_conduction_states_at_300_K_per_cm3": 5.7e+18, "conduction_bottom_at": "zone-boundary point k = (0, 0, 1.5)", "distance_to_the_next_conduction_band_eV": 0.0, "hole_mass_mₑ": 0.47, "hole_masses_by_direction_mₑ": {"in the ab plane": 0.55, "along c": 0.36}, "hole_density_of_states_mass_mₑ": 1.3, "effective_density_of_valence_states_at_300_K_per_cm3": 3.8e+19, "valence_top_at": "near k = (0.02, 0.1, 1.46)", "distance_to_the_next_valence_band_eV": 0.21}, "ground_state": {"method": "r²SCAN+rVV10", "program": "dft", "energy_above_hull_meV_per_atom": 65, "magnetic_order": "none"}, "notes_on_the_results": {"notes": ["Two bands meet at the conduction bottom.", "The valence band comes within 0.02 eV of its top at the zone-boundary point k = (0, 0, 1.5) too.", "Spin–orbit coupling may invert these bands, which would make these masses false.", "The remaining notes are on the crystal's structure and ground state.", "In r²SCAN+rVV10, a gap as narrow as this crystal's is often half the real one, or less."]}, "run_times": {"this_property": ["r²SCAN+rVV10 single point with band energies (8 atoms, 112 k-points, bands at 44 k-points): 13 s on 4 vCPUs (AMD EPYC).", "r²SCAN+rVV10 single point with band energies, 5 runs (8 atoms, 112 k-points): from 12 s (bands at 161 k-points) to 22 s (bands at 320 k-points) on 16 vCPUs (AMD EPYC), summing to 88 s.", "BoltzTraP2, band interpolation and Boltzmann transport (8 atoms, 8 bands, 696 irreducible k-points): 45 s on 4 vCPUs (AMD EPYC).", "Together these used 27 vCPU-minutes."]}}